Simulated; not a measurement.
{"formula": "CrRhPt2", "space_group": "P4/mmm", "property": "plasma frequency and Fermi velocity", "method": {"name": "r²SCAN", "program": "The DFT code and BoltzTraP2 26.3.1", "known_error": "In our tests on 28 metals, its plasma frequencies missed the measured ones by 13% in the median and were mostly too high, most of all in the magnets Fe and FeSn, at 1.7 and 2.6 times the measured."}, "notes": ["BoltzTraP2 interpolated the bands from 5508 irreducible k-points. The sums over the Fermi surface are at 300 K, without spin–orbit coupling. The plasma frequency is Drude's, unscreened. All electrons are taken to have one mean free path λ, which isn't calculated. Correlations that make electrons heavier are left out.", "These are the figures of the magnetic order that is given, and can change much with that order.", "The remaining notes are on the crystal's structure and ground state.", "r²SCAN puts the magnetic metals Cr, Fe and Co too low in energy beside many of their compounds, so one that has been made can seem unstable, most of all where that element is among its competing phases.", "r²SCAN can give a metal moments that are too large, or that the real one lacks, and can choose the wrong order."], "caution": "The crystal's structure or ground state is in some doubt; see the notes after the results.", "structure": {"cell": {"a": 3.851, "c": 3.866}, "sites": [["Cr", "1a", 0, 0, 0], ["Rh", "1c", 0.5, 0.5, 0], ["Pt", "2e", 0, 0.5, 0.5]], "relaxed_in": "r²SCAN", "starting_structure": "a calculated one from the Open Quantum Materials Database"}, "values": {"plasma_frequency_eV": 6.51, "rms_fermi_velocity_1e5_m_per_s": 4.49, "resistivity_times_mean_free_path_1e-16_ohm_m2": 5.61, "lowest_plasma_frequency_eV": 6.43, "highest_plasma_frequency_eV": 6.68, "resistivity_times_mean_free_path_along_best_axis_1e-16_ohm_m2": 5.29, "resistivity_times_mean_free_path_along_worst_axis_1e-16_ohm_m2": 5.78, "spin_polarisation_of_current_percent": 36}, "ground_state": {"method": "r²SCAN", "program": "dft", "energy_above_hull_meV_per_atom": 22, "magnetic_order": "ferromagnetic", "kind_of_order_is_decided_in_this_method": false}, "notes_on_the_results": {"notes": ["The plasma frequency is 6.43 eV in the ab plane and 6.68 along c, with a root mean square of 6.51.", "The resistivity times λ is 5.78 × 10⁻¹⁶ Ω m² in the ab plane and 5.29 along c, with a harmonic mean of 5.61.", "The mean plasma frequency is 5.37 eV for the majority spin and 3.69 eV for the minority spin, which add in squares. In these sums the two spins have 0.80 and 0.35 states per eV and atom, with root-mean-square velocities of 4.44 and 4.61 × 10⁵ m/s. With one relaxation time, the current's spin polarisation is 36%, in favour of the majority spin.", "The remaining notes are on the crystal's structure and ground state.", "The magnetic order is undecided, since the states that were compared may fill their orbitals differently."]}, "run_times": {"this_property": ["r²SCAN single point with band energies (4 atoms, 3,456 k-points, bands at 135 k-points, spin-polarised): 31 s on 4 vCPUs (AMD EPYC).", "r²SCAN single point with band energies, 16 runs (4 atoms, 3,456 k-points, spin-polarised): from 11 s (bands at 320 k-points) to 23 s (bands at 765 k-points) on 16 vCPUs (AMD EPYC), summing to 4.3 min.", "BoltzTraP2, band interpolation and Boltzmann transport, 4 runs (4 atoms): from 12 s (15 bands, 135 irreducible k-points) to 51 s (18 bands, 2,028 irreducible k-points) on 4 vCPUs (AMD EPYC), summing to 96 s.", "BoltzTraP2, band interpolation and Boltzmann transport (4 atoms, 18 bands, 5,508 irreducible k-points): 5.0 min on 32 vCPUs (Intel Xeon).", "Together these used 4.0 vCPU-hours."]}}